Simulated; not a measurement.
{"formula": "Rb2RuCl5F", "space_group": "I4mm", "property": "effective masses", "method": {"name": "r²SCAN+rVV10 without spin–orbit coupling or phonons, as the bare bands' conductivity masses, averaged over each edge's carriers at 300 K", "program": "The DFT code and BoltzTraP2 26.3.1"}, "notes": ["A carrier's mass is the harmonic mean over directions.", "The distance to the next band is the least at one k-point, among the states within 0.1 eV of the edge.", "The moments are held in their order, which a real crystal may have lost at 300 K. Another order, even of nearly the same energy, can halve or double a heavy mass.", "Values are capped at 50 mₑ. A heavier mass is only rough, and the interpolation's noise can make it far too light.", "The remaining notes are on the crystal's structure and ground state.", "Without a U, the gap in r²SCAN+rVV10 of a compound with moments on an open d shell can be several times too narrow.", "r²SCAN+rVV10 can choose the wrong magnetic order, or give one to a crystal that really has none."], "caution": "Some of these results are doubtful; see the notes after them.", "values": {"electron_mass_mₑ": 45, "electron_masses_by_direction_mₑ": {"in the ab plane": 38, "along c": "over 50"}, "electron_density_of_states_mass_mₑ": 19, "effective_density_of_conduction_states_at_300_K_per_cm3": 2.1e+21, "distance_to_the_next_conduction_band_of_its_spin_eV": 0.0, "hole_mass_mₑ": 2.9, "hole_masses_by_direction_mₑ": {"in the ab plane": 1.9, "along c": "over 50"}, "hole_density_of_states_mass_mₑ": 4.1, "effective_density_of_valence_states_at_300_K_per_cm3": 2e+20, "distance_to_the_next_valence_band_of_its_spin_eV": 0.56}, "structure": {"cell": {"a": 7.026, "c": 9.302}, "sites": [["Rb", "4b", 0, 0.5, 0], ["Ru", "2a", 0, 0, 0.2476], ["Cl", "2a", 0, 0, 0.0023], ["Cl", "8c", 0.2368, 0.2368, 0.2505], ["F", "2a", 0, 0, 0.4518]], "relaxed_in": "r²SCAN+rVV10", "starting_structure": "a calculated one from the Alexandria database"}, "ground_state": {"method": "r²SCAN+rVV10", "program": "dft", "energy_above_hull_meV_per_atom": 12, "magnetic_order": "antiferromagnetic"}, "notes_on_the_results": {"notes": ["Electrons: 37.5 mₑ in the ab plane and 71 along c, with a harmonic mean of 44.6. Their density-of-states mass, with all bands and valleys, is 19.0 mₑ. At the edge's own wavevector, the next band of its spin lies 0.04 eV higher. Among the states within 0.1 eV of the edge, that vertical distance falls to zero.", "Holes: 1.92 mₑ in the ab plane and 7100 along c, with a harmonic mean of 2.88. Their density-of-states mass, with all bands and valleys, is 4.05 mₑ. At the edge's own wavevector, the next band of its spin lies 0.56 eV lower. Among the states within 0.1 eV of the edge, that vertical distance is no smaller.", "The gap of these bands, 0.59 eV, is well under HSE06's, 2.05, so their edges may be other states than the real ones, or have other shapes.", "The magnetic cell is twice as large as the crystal's primitive cell. That folds the bands, so the next band can be the same one, brought from another wavevector.", "The remaining notes are on the crystal's structure and ground state.", "The ground state leaves out spin–orbit coupling, which is strong on Ru, and can change or remove the moments, and with them the order and any gap."], "on_the_method": {"known_error": "We have no test on magnets or on bands as narrow as its electrons', whose masses depend strongly on the functional, and whose real carriers often hop as small polarons."}}, "run_times": {"this_property": ["r²SCAN+rVV10 single point with band energies, 5 runs (18 atoms, 96 k-points, spin-polarised): from 12 s (bands at 20 k-points) to 2.5 min (bands at 320 k-points) on 16 vCPUs, summing to 6.7 min.", "BoltzTraP2, band interpolation and Boltzmann transport (18 atoms, 6 bands, 110 irreducible k-points): 4 s on 4 vCPUs (AMD EPYC).", "Together these used 1.8 vCPU-hours."]}}